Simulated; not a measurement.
{"formula": "TiVCAs", "space_group": "P6_3mc", "property": "electric field gradients and quadrupole couplings", "method": {"name": "r²SCAN", "program": "dft", "known_error": "In our tests on 74 crystals, 83 quadrupole couplings of various elements lay typically 10% from the measured ones, and within 25% four times in five, though small ones can be far off."}, "notes": ["The gradients are for atoms at rest. Vzz is the tensor's principal value of largest size. A coupling is the size of eQVzz/h, for the isotope's tabulated quadrupole moment Q (Stone, IAEA, INDC(NDS)-0833, 2021)."], "caution": "Some of these results are doubtful; see the notes after them.", "structure": {"cell": {"a": 3.156, "c": 11.558}, "sites": [["Ti", "2b", "1/3", "2/3", 0], ["V", "2b", "1/3", "2/3", 0.3134], ["C", "2a", 0, 0, 0.4031], ["As", "2b", "1/3", "2/3", 0.6642]], "relaxed_in": "r²SCAN", "starting_structure": "a calculated one from the Open Quantum Materials Database"}, "values": {"sites": {"Ti": {"Vzz_1e21_V_per_m2": 1.24, "asymmetry": 0.0, "isotope": "49Ti", "quadrupole_coupling_size_MHz": 7.43, "highest_NQR_line_MHz": 1.59}, "V": {"Vzz_1e21_V_per_m2": -0.85, "asymmetry": 0.0, "isotope": "51V", "quadrupole_coupling_size_MHz": 1.07, "highest_NQR_line_MHz": 0.23}, "C": {"Vzz_1e21_V_per_m2": 0.18, "asymmetry": 0.0}, "As": {"Vzz_1e21_V_per_m2": -10.3, "asymmetry": 0.0, "Vzz_axis": "along c", "isotope": "75As", "quadrupole_coupling_size_MHz": 77.1, "highest_NQR_line_MHz": 38.5}}}, "ground_state": {"method": "r²SCAN", "program": "dft", "energy_above_hull_meV_per_atom": 0, "magnetic_order": "none"}, "notes_on_the_results": {"notes": ["By Löwdin's projections, As's p orbital along the axis of Vzz holds 1.36 electrons, and the two across it 1.20 each on average. These counts move charge from anions to cations, so they compare only between sites with like neighbours, and to about 0.03 electron. In our tests an imbalance of under 0.2 electron followed the gradient poorly.", "At Ti, V and C, a coarser mesh of k-points may change the gradient by up to a quarter, or by 0.04 × 10²¹ V/m² where it is small."]}, "run_times": {"this_property": ["r²SCAN single point with electric field gradients (8 atoms, 4,732 k-points): 23 s on 16 vCPUs (AMD EPYC).", "r²SCAN single point with electric field gradients (8 atoms, 2,400 k-points): 35 s on 4 vCPUs (AMD EPYC).", "r²SCAN single point (8 atoms, 1,280 k-points): 22 s on 4 vCPUs (AMD EPYC).", "Together these used 9.9 vCPU-minutes."]}}